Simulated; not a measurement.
{"formula": "Y3Rh2Al9", "space_group": "Immm", "property": "plasma frequency and Fermi velocity", "method": {"name": "r²SCAN", "program": "The DFT code and BoltzTraP2 26.3.1", "known_error": "In our tests on 28 metals, its plasma frequencies missed the measured ones by 13% in the median and were mostly too high, most of all in the magnets Fe and FeSn, at 1.7 and 2.6 times the measured."}, "notes": ["BoltzTraP2 interpolated the bands from 1031 irreducible k-points. The sums over the Fermi surface are at 300 K, without spin–orbit coupling. The plasma frequency is Drude's, unscreened. All electrons are taken to have one mean free path λ, which isn't calculated. Correlations that make electrons heavier are left out."], "values": {"plasma_frequency_eV": 2.9, "rms_fermi_velocity_1e5_m_per_s": 4.48, "resistivity_times_mean_free_path_1e-16_ohm_m2": 29.6, "lowest_plasma_frequency_eV": 2.54, "highest_plasma_frequency_eV": 3.32, "resistivity_times_mean_free_path_along_best_axis_1e-16_ohm_m2": 25.5, "resistivity_times_mean_free_path_along_worst_axis_1e-16_ohm_m2": 32.2}, "structure": {"cell": {"a": 4.297, "b": 9.633, "c": 12.334}, "sites": [["Y", "2a", 0, 0, 0], ["Y", "4i", 0, 0, 0.2959], ["Rh", "4h", 0, 0.1781, 0.5], ["Al", "2d", 0.5, 0, 0.5], ["Al", "8l", 0, 0.2834, 0.1289], ["Al", "8l", 0, 0.361, 0.3501]], "relaxed_in": "r²SCAN", "starting_structure": "a calculated one from the Alexandria database"}, "ground_state": {"method": "r²SCAN", "program": "dft", "energy_above_hull_meV_per_atom": 68, "magnetic_order": "none"}, "notes_on_the_results": {"notes": ["The plasma frequency is 3.32 eV along a, 2.78 along c and 2.54 along b, with a root mean square of 2.90. On their own k-mesh, these sums have 0.29 states per eV and atom at the Fermi level.", "The resistivity times λ is 25.5 × 10⁻¹⁶ Ω m² along a, 32.1 along c and 32.2 along b, with a harmonic mean of 29.6."]}, "run_times": {"this_property": ["r²SCAN single point with band energies, 7 runs (14 atoms, 192 k-points): from 8 s (bands at 54 k-points) to 28 s (bands at 1,031 k-points) on 16 vCPUs (AMD EPYC), summing to 1.8 min.", "BoltzTraP2, band interpolation and Boltzmann transport, 4 runs (14 atoms, 5 bands): from 3 s (54 irreducible k-points) to 7 s (1,031 irreducible k-points) on 4 vCPUs (AMD EPYC), summing to 17 s.", "Together these used 29 vCPU-minutes."]}}